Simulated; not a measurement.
{"capacitor": "A film of wurtzite Al₀.₆₇Sc₀.₃₃N (0001), 8 cation planes thick, at the polar bulk's lattice, between Cu(111) electrodes", "model": "It's a periodic stack at 0 K, which starts as one domain with abrupt, coherent interfaces, though the search may move their outermost anions. One slab of the electrode joins the film's top to the next image's bottom, which shorts the capacitor. The cell's area is 82.9 Å², each plane has 9 of the film's cations, and the electrodes are strained onto it. The alloy is one ordered arrangement, with the same composition in every layer, and its rarer cations in zigzag chains of neighbours across the film, so its gap can differ from a random alloy's. Unless a change is named, the film starts stoichiometric, in whole bilayers. Polarisation is counted from the flat, layered form's, so it points to the metal-polar face.", "method": "Plane-wave PAW DFT in VASP 6.6.1 at 520 eV, with 2 irreducible k-points, Gaussian smearing of 0.15 eV and no spin. For each face the learned potential PET-MAD proposed structures, from a basin-hopping search of the registry and the outermost atoms' places, at one orientation of the electrode. Where it found several low ones, they were ranked by three DFT steps each, in a film of 6 cation planes whose middle was held as in the bulk. The whole stack's atoms and its third cell vector were then relaxed in r²SCAN+rVV10, with PET-MAD proposing the steps. Every other method is a single point on that structure. A barrier is the distance from the Fermi level to the film's band edge, extrapolated to its outermost cations along the straight line of the electrostatic potential at its middle's atoms, whose slope is the field. In a polar (001) fluorite that line is fitted with a tail from each face, which falls to 31% a plane, so its field is the one that the middle would have without the faces' distortions. r²SCAN+rVV10's edges are those of a crystal that repeats the film's middle, on a Γ-centred mesh and without spin–orbit coupling. Each other method's edges are those, moved by its difference from r²SCAN+rVV10 in the bulk. r²SCAN+rVV10, PBEsol, LDA and RPBE, whose gaps are too small, are each self-consistent in the whole stack. The values with HSE06's edges keep r²SCAN+rVV10's potential and Fermi level in the stack. The polarisation is the Berry phase of the crystal that repeats the middle, and the displacement field adds the electrons' response to the film's field, by PBEsol's optical permittivity. A layer's offset is null where it lacks a fifth or more of the bulk's anions. A contact is a pair within 1.2 times the sum of its covalent radii, and isn't a bond where anions lie between two metals.", "known_errors": "These ideal interfaces miss our marks against measured ones, which are rough, oxidised and full of defects. Our 52 barriers with HSE06's edges are a mean of 0.6 eV (28%) off, counting three that we couldn't calculate as wholly wrong, and their changes between electrodes 0.47 eV (94%), with 71% of signs right. In GaN the Fermi level always came out too near the valence band, by up to 1.2 eV. In our own tests, HSE06 in the whole stack differed from its edges alone by a mean of 0.15 eV, and by up to 0.7 (25%). An electrode twice as thick moved two stacks' barriers by up to 0.07 eV (3%), and Quantum ESPRESSO matched VASP's PBEsol barriers to a mean of 0.01 eV (under 1%). The barriers' changes on switching also miss our mark. Eight are a mean of 0.7 eV (130%) from measured ones, which is worse than guessing no change. SrRuO₃'s screening length on BaTiO₃ is 2.1 and 3.4 times two measured ones. An electrode twice as thick moved two stacks' changes by 0.05 eV (14 and 10%). Faces of nearly the same energy can have very different barriers, and the search can miss a lower one. Between HfO₂, Hf₀.₅Zr₀.₅O₂ and ZrO₂ on one electrode, beyond the usual shift between those films, 30% of the barriers differed by over 0.25 eV (14% of their mean), and the worst by 2.5 eV, which can reverse the change on switching. So such a difference may come from the face that was found, and not from the film or electrode.", "numerical_checks": "The relaxation took 5 DFT points, and left a largest force of 0.028 eV/Å. A single point with spin ended with no moment over 0.05 µB. A finer k-mesh moves PBEsol's barriers by up to 0.053 eV (1.9% of its gap), and the voltage across the film from -0.264 to -0.238 V (by 10%).", "the_film's_bulk": {"lattice": "stress-free", "atoms_in_its_cell": 12, "that_cell's_r²SCAN+rVV10_edges_A": [5.636, 5.657, 4.96], "angles_deg": [90.0, 90.0, 119.9], "gaps_eV": {"r²SCAN+rVV10": 3.28, "PBEsol": 2.8, "LDA": 2.75, "RPBE": 2.94, "TASK": 3.93, "HSE06": 4.2}, "the_polar_phase's_r²SCAN+rVV10_polarisation_across_the_film_uC_per_cm2": 106.3, "its_PBEsol_optical_permittivity": 5.7}, "the_electrodes": {"crystal": "fcc Cu", "face": "Cu(111)", "r²SCAN+rVV10_bulk_a_b_c_A": [3.569, 3.569, 3.569], "principal_strains_to_fit_the_film_percent": [-2.8, -3.3], "atomic_planes": 5, "atoms_in_its_first_plane": {"Cu": 16}}, "on_switching": {"about": "The downward state is the upward one inverted. Each polarity has its own lowest interfaces, so these include any change in their bonding or registry, which a real electrode may not follow. The effective screening length is ε₀ times the barrier's change over the displacement field's, and is negative where that bonding outweighs the imperfect screening.", "either_electrode": {"electron_barrier_with_the_polarisation_pointing_away_less_towards_it_eV": {"r²SCAN+rVV10": 0.28, "PBEsol": 0.26, "LDA": 0.29, "RPBE": 0.26, "the_methods_agree_in_sign": "yes", "PBEsol_on_a_finer_k-mesh": 0.24}, "r²SCAN+rVV10_effective_screening_length_A": 0.012}}, "polarised_upwards": {"outcome": "It stays polar, with 99% of the bulk's polarisation across its middle.", "between_the_outermost_cation_planes_A": 17.37, "barriers_at_the_bottom_and_top_eV": {"HSE06's edges on r²SCAN+rVV10's line-up": {"for_electrons": [2.01, 1.73], "for_holes": [2.14, 2.43]}, "r²SCAN+rVV10": {"for_electrons": [1.67, 1.39], "for_holes": [1.57, 1.85]}, "PBEsol": {"for_electrons": [1.37, 1.11], "for_holes": [1.38, 1.64]}, "LDA": {"for_electrons": [1.35, 1.06], "for_holes": [1.35, 1.65]}, "RPBE": {"for_electrons": [1.46, 1.2], "for_holes": [1.44, 1.7]}, "PBEsol_on_a_finer_k-mesh": {"for_electrons": [1.32, 1.08], "for_holes": [1.43, 1.67]}}, "upward_field_in_the_film_MV_per_cm": {"r²SCAN+rVV10": -1.6, "PBEsol": -1.5, "LDA": -1.7, "RPBE": -1.5}, "r²SCAN+rVV10_in_the_middle": {"upward_polarisation_of_its_structure_at_no_field_uC_per_cm2": 104.9, "upward_displacement_field_uC_per_cm2": 104.1, "strain_across_the_film_percent": 0.1}, "r²SCAN+rVV10_cation_planes_from_the_bottom": {"height_A": [0.0, 2.47, 4.95, 7.43, 9.91, 12.39, 14.86, 17.37], "cations'_offset_above_their_layer's_anions_A": [0.49, 0.49, 0.5, 0.5, 0.5, 0.5, 0.49, 0.54], "that_offset_in_the_bulk_A": [0.5, 0.5, 0.5, 0.5, 0.5, 0.5, 0.5, 0.5], "states_at_the_Fermi_level_per_eV_and_cation": [0.02, 0.006, 0.00051, 0.0001, 0.00014, 0.00067, 0.009, 0.042], "cations'_mean_Bader_charge_e": [2.22, 2.24, 2.24, 2.24, 2.24, 2.24, 2.24, 2.15]}, "r²SCAN+rVV10_interfaces": {"bottom": {"outermost_cations_to_the_electrode's_first_plane_A": 2.51, "that_plane's_buckling_A": 0.5, "outermost_non-metals'_heights_beyond_those_cations_A": {"N": [0.22, 0.24, 0.25, 0.43, 0.49, 0.62, 0.7, 0.71, 0.72]}, "contacts_from_the_film_to_the_electrode": [{"pair": "N–Cu", "per_nm2": 14.5, "shortest_and_mean_A": [1.95, 2.15]}, {"pair": "Al–Cu", "per_nm2": 15.7, "shortest_and_mean_A": [2.66, 2.84]}, {"pair": "Sc–Cu", "per_nm2": 16.9, "shortest_and_mean_A": [2.73, 3.12]}], "Bader_charge_of_the_electrode's_nearer_half_e_per_nm2": 2.34, "outermost_non-metals'_mean_Bader_charges_e": {"N": -1.98}, "search": "PET-MAD relaxed 192 structures, and DFT tried 3. In J/m² over the chosen one they had 0.00, 0.00, 0.34 in r²SCAN+rVV10, roughly, and -0.01, 0.00, 0.29 on PET-MAD."}, "top": {"outermost_cations_to_the_electrode's_first_plane_A": 2.44, "that_plane's_buckling_A": 0.46, "outermost_non-metals'_heights_beyond_those_cations_A": {"N": [-0.56, -0.56, -0.55, -0.55, -0.54, -0.54, -0.53, -0.52, -0.5]}, "contacts_from_the_film_to_the_electrode": [{"pair": "Al–Cu", "per_nm2": 18.1, "shortest_and_mean_A": [2.58, 2.78]}, {"pair": "Sc–Cu", "per_nm2": 16.9, "shortest_and_mean_A": [2.66, 3.14]}], "Bader_charge_of_the_electrode's_nearer_half_e_per_nm2": -4.27, "outermost_non-metals'_mean_Bader_charges_e": {"N": -2.22}, "search": "Of 192 structures relaxed on PET-MAD, no other was distinct and low enough to try in DFT."}}, "r²SCAN+rVV10_structure": {"formula": "Al48N72Sc24Cu80", "cell_A": [[0.0, 9.81, 0.0], [-8.455, 4.905, 0.0], [4.398, 0.494, 30.772]], "only_these_atoms_are_printed": "those from 0.7 Å inside the outermost cations' planes to 3.7 Å outside", "atoms_x_y_z_A": "Cu -2.84 4.61 -2.81; Cu -4.96 10.74 -2.72; Cu -2.87 2.19 -2.72; Cu -0.77 3.37 -2.65; Cu -4.91 5.86 -2.58; Cu -4.87 3.39 -2.53; Cu -7.06 9.47 -2.53; Cu -0.76 1.01 -2.49; Cu -4.98 8.30 -2.48; Cu -7.06 7.08 -2.48; Cu -2.87 7.06 -2.43; Cu -7.02 11.94 -2.41; Cu -0.74 8.32 -2.36; Cu -2.93 9.61 -2.32; Cu -0.76 5.74 -2.31; Cu -6.98 4.66 -2.31; N -6.61 8.24 -0.72; N -0.98 2.02 -0.71; N -3.82 3.34 -0.70; N -3.80 6.90 -0.62; N -6.59 11.77 -0.49; N -0.95 8.25 -0.43; N -6.43 5.10 -0.25; N -3.51 10.01 -0.24; N -0.74 5.14 -0.22; Sc -2.82 5.11 -0.09; Sc -5.61 10.00 -0.05; Al -2.75 1.91 -0.04; Al -8.38 8.36 -0.04; Al -5.59 6.78 -0.01; Sc -0.05 0.23 0.02; Al -5.57 3.43 0.03; Al -2.75 8.32 0.07; Al -8.36 11.70 0.09; N -2.66 2.01 16.81; N -2.66 8.23 16.81; N -5.49 3.34 16.82; N -5.49 6.90 16.82; N -8.31 8.26 16.83; N -8.31 11.79 16.83; N -5.72 10.03 16.84; N -0.08 0.21 16.85; N -2.92 5.12 16.87; Sc -3.66 10.03 17.26; Sc -6.49 5.12 17.36; Al -6.50 11.66 17.37; Al -6.50 8.40 17.38; Al -3.69 6.77 17.38; Al -3.69 3.47 17.40; Al -0.86 1.86 17.40; Sc -0.87 5.12 17.40; Al -0.86 8.39 17.40; Cu -5.51 10.05 19.58; Cu -1.26 10.05 19.70; Cu -5.48 12.52 19.71; Cu -5.48 7.58 19.71; Cu -7.61 11.29 19.78; Cu -7.61 8.82 19.78; Cu -3.38 11.29 19.80; Cu -3.37 8.81 19.80; Cu -7.61 6.37 19.81; Cu -7.61 13.72 19.83; Cu -1.27 7.60 19.85; Cu -1.27 2.70 19.86; Cu -3.37 6.36 19.91; Cu -3.38 3.92 19.93; Cu -5.49 5.13 19.96; Cu -1.26 5.15 20.04"}}, "run_times": ["r²SCAN+rVV10 relaxation of the film's bulk crystal in VASP (12 atoms): 1,844 s on 32 vCPUs (AMD EPYC).", "r²SCAN+rVV10, PBEsol, LDA, RPBE, TASK band edges of the film's bulk crystal in VASP (12 atoms): 82 s on 32 vCPUs (Intel Xeon).", "HSE06 band edges of the film's bulk crystal in VASP (12 atoms): 927 s on 32 vCPUs (AMD EPYC).", "r²SCAN+rVV10 Berry phases and PBEsol optical permittivity of the film's bulk crystal in VASP (12 atoms): 672 s on 32 vCPUs (AMD EPYC).", "r²SCAN+rVV10 relaxation of an electrode's bulk crystal in VASP (4 atoms): 247 s on 16 vCPUs (AMD EPYC).", "search for an interface's structure with the learned potential PET-MAD, 2 runs (152 atoms): 669 to 806 s each on 32 vCPUs (AMD EPYC, Intel Xeon).", "first relaxation of a capacitor with the learned potential PET-MAD, 4 runs (188 to 224 atoms): 13 to 48 s each on 8 vCPUs (AMD EPYC, Intel Xeon).", "r²SCAN+rVV10 relaxation of a capacitor in VASP, with steps from PET-MAD, 4 runs (188 to 224 atoms): 3,829 to 7,860 s each on 32 vCPUs (AMD EPYC, Intel Xeon).", "r²SCAN+rVV10 single point of a capacitor in VASP, with Bader charges by critic2 (224 atoms): 1,663 s on 32 vCPUs (Intel Xeon).", "PBEsol, LDA, RPBE single points of a capacitor in VASP (224 atoms): 2,979 s on 32 vCPUs (AMD EPYC).", "PBEsol single point of a capacitor in VASP (224 atoms): 2,890 s on 32 vCPUs (Intel Xeon).", "r²SCAN+rVV10 single point of a capacitor with spin in VASP (224 atoms): 4,152 s on 32 vCPUs (AMD EPYC).", "single points of a capacitor in VASP, with no result: 4,763 s on 32 vCPUs (AMD EPYC).", "r²SCAN+rVV10 band edges and Berry phase of a crystal that repeats the film's middle in VASP (12 atoms): 104 s on 32 vCPUs (AMD EPYC)."]}